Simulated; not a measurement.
{"formula": "WSeS", "space_group": "P-3m1", "property": "Seebeck coefficient against doping and temperature", "of": {"carriers": "holes"}, "method": {"name": "Boltzmann equation at a constant relaxation time, on HSE06's bands with spin–orbit coupling, as our own script fitted them to its levels and r²SCAN's", "program": "The DFT code and BoltzTraP2 26.3.1", "known_error": "In our tests on 16 doped crystals with gaps under 1 eV in r²SCAN, it missed 66 measured coefficients by 20 μV/K in the median, and nine in ten by under 70. Our checks add no k-points between the lines that a note describes, so a value can occasionally be off by several times what they show, above all where many bands cross near an edge, as in a supercell."}, "notes": ["Each mass is that of one parabolic band with as many holes and the same conductivity or Seebeck coefficient. Those are of the holes alone, and count the undoped crystal's own among them.", "While one sign of carrier conducts, the coefficient depends on how the relaxation time changes with energy, and not on its length. The second set of values has scattering in proportion to the density of states, which in doped crystals missed measurements by more, nearly always falling short, and sometimes had the wrong sign.", "The highest power factor is sought among the dopings of 10¹⁷ to 10²¹ per cm³ that give the coefficient the carriers' own sign, and leave the Fermi level within 0.5 eV of the gap.", "Doping only moves the Fermi level in the static crystal's bands, which is crude at 10²¹ per cm³. Phonon drag and polarons are left out, and whether the crystal can be so doped or so heated isn't calculated.", "The remaining notes are on the crystal's structure and ground state.", "With spin–orbit coupling a gap in r²SCAN+rVV10 is usually too narrow, so it needn't be nearer the real one than the gap without."], "caution": "Some of these results are doubtful; see the notes after them.", "structure": {"cell": {"a": 3.232, "c": 25.659}, "sites": [["W", "2d", "1/3", "2/3", 0.1207], ["W", "2d", "1/3", "2/3", 0.6293], ["Se", "2d", "1/3", "2/3", 0.3048], ["Se", "2d", "1/3", "2/3", 0.4365], ["S", "2d", "1/3", "2/3", 0.8191], ["S", "2d", "1/3", "2/3", 0.9393]], "relaxed_in": "r²SCAN+rVV10", "starting_structure": "a calculated one from the Alexandria database"}, "values": {"net_doping_per_cm3": [1e+18, 1e+19, 1e+20, 1e+21], "seebeck_coefficient_microvolt_per_K": {"300 K": [466, 268, 86, 25], "600 K": [540, 342, 156, 50], "900 K": [459, 395, 207, 78]}, "seebeck_coefficient_with_scattering_by_density_of_states_microvolt_per_K": {"300 K": [454, 255, 59, 7], "600 K": [504, 306, 109, 12], "900 K": [423, 344, 150, 21]}, "seebeck_coefficient_by_axis_microvolt_per_K": {"a": {"300 K": [466, 268, 86, 23], "600 K": [538, 341, 154, 48], "900 K": [456, 392, 204, 74]}, "c": {"300 K": [null, null, null, null], "600 K": [null, null, null, null], "900 K": [null, null, null, null]}}, "conductivity_over_relaxation_time_1e18_per_ohm_m_s": {"300 K": [0.048, 0.48, 4.4, 26], "600 K": [0.043, 0.43, 3.9, 25], "900 K": [0.044, 0.38, 3.5, 25]}, "conductivity_over_relaxation_time_by_axis_1e18_per_ohm_m_s": {"a": {"300 K": [0.073, 0.72, 6.5, 36], "600 K": [0.064, 0.63, 5.8, 36], "900 K": [0.065, 0.55, 5.2, 34]}, "c": {"300 K": [null, null, null, 5.8], "600 K": [null, null, null, null], "900 K": [null, null, null, null]}}, "undoped_seebeck_coefficient_microvolt_per_K": {"600 K": -219, "900 K": -176}, "undoped_seebeck_coefficient_with_scattering_by_density_of_states_microvolt_per_K": {"600 K": -148, "900 K": -156}, "undoped_seebeck_coefficient_by_axis_microvolt_per_K": {"a": {"600 K": -221, "900 K": -180}, "c": {"600 K": null, "900 K": null}}, "undoped_conductivity_over_relaxation_time_1e18_per_ohm_m_s": {"600 K": 0.00077, "900 K": 0.026}, "undoped_conductivity_over_relaxation_time_by_axis_1e18_per_ohm_m_s": {"a": {"600 K": 0.0011, "900 K": 0.039}, "c": {"600 K": null, "900 K": null}}, "undoped_carriers_of_each_sign_per_cm3": {"600 K": 7000000000000000.0, "900 K": 2.6e+17}, "fermi_level_below_the_valence_band_top_eV": {"300 K": [-0.09, -0.03, 0.08, 0.37], "600 K": [-0.22, -0.1, 0.05, 0.36], "900 K": [-0.37, -0.19, 0.01, 0.35]}, "conductivity_mass_in_electron_masses": {"300 K": [0.58, 0.59, 0.65, 1.1], "600 K": [0.66, 0.66, 0.72, 1.1], "900 K": [0.75, 0.75, 0.8, 1.1]}, "seebeck_mass_in_electron_masses": {"300 K": [0.81, 0.79, 0.65, 0.83], "600 K": [0.72, 0.71, 0.69, 0.85], "900 K": [0.73, 0.73, 0.73, 0.9]}, "highest_power_factor_over_relaxation_time_1e10_W_per_m_K2_s": {"300 K": 4.3, "600 K": 9.5, "900 K": 17}, "doping_at_that_power_factor_per_cm3": {"300 K": 3e+19, "600 K": 1e+20, "900 K": 3e+20}, "seebeck_coefficient_at_that_power_factor_microvolt_per_K": {"300 K": 168, "600 K": 153, "900 K": 139}, "gap_of_these_bands_eV": 0.96}, "ground_state": {"method": "r²SCAN+rVV10", "program": "dft", "energy_above_hull_meV_per_atom": 13, "magnetic_order": "none"}, "notes_on_the_results": {"notes": ["The bands are r²SCAN's, corrected by a fit to HSE06's own levels at 35 k-points. Near the edges the fit misses a point that is left out of it by about 5 meV, on average.", "The bands have a gap of 0.96 eV, against a gap of 0.73 eV in r²SCAN with spin–orbit coupling. HSE06 was made self-consistent on a thin k-mesh, which can widen a narrow gap by about 0.05 eV.", "The sums count the calculated bands' states within 1.2 eV of the band edges, with BoltzTraP2's limit on the Fermi function's argument (fd._FD_XMAX) set to 60. For the second set, our script finds the mean squared velocity at each energy in bins of 0.005 meV, on up to eight randomly shifted k-meshes.", "BoltzTraP2 interpolated the bands from 443 k-points that symmetry leaves distinct, and misses further points near the edges by about 1 meV. The crystal's lattice planes lie up to 25.7 Å apart, so each k-point near a band edge was put on a line of 16 across the zone, at right angles to those planes. As a check, the sums were repeated with lines of half as many, and with a Fourier series that is smoother from one line to the next, each time with other random shifts. That changes the given tables of Seebeck coefficients and conductivities by 4% or less, with a coefficient's size taken as at least 86 μV/K and at most 500. Any that it changes by over 5%, or doesn't give, is null, as is an axis's coefficient wherever its conductivity is. So is any mass or power factor that rests on one, or itself changes by over 10%, or whose best doping isn't settled. The values along an axis are null wherever it conducts under 2% as well as the best, since the fit's errors of a few meV can exceed the bands' own dispersion along it.", "The undoped crystal's own electrons and holes change the coefficient by 10 μV/K or more up to 10¹⁸ per cm³ at 900 K, and the second set's often at heavier doping and lower temperature too. Those values hang on the gap, and on giving electrons and holes the same relaxation time.", "The undoped values hang on the gap, and the coefficient above all on the assumption that electrons and holes have the same relaxation time. At 600 K they hold only for a perfect crystal, since a real one's defects can outnumber so few carriers. At 300 K so few carriers cross the gap that they aren't given.", "The values without an axis are for grains of all orientations side by side. It can conduct under 5% as well along c as it does at best, so the coefficient there is of little use, and a few carriers of the other sign can set it.", "The remaining notes are on the crystal's structure and ground state.", "At its size, the gap in r²SCAN+rVV10 is typically 20 to 40% too narrow, by our tests, and can be under half the real one."]}, "run_times": {"this_property": ["r²SCAN single point, 2 runs (12 atoms): 7 s (49 k-points) and 13 s (225 k-points) on 4 vCPUs (AMD EPYC).", "r²SCAN single point with band energies (12 atoms, 144 k-points, bands at 122 k-points): 13 s on 16 vCPUs (AMD EPYC).", "r²SCAN single point with band energies (12 atoms, 144 k-points, bands at 21 k-points): 9 s on 4 vCPUs (AMD EPYC).", "r²SCAN+SOC single point with band energies, 8 runs (12 atoms, 144 k-points): from 13 s (bands at 5 k-points) to 70 s (bands at 95 k-points) on 16 vCPUs, summing to 5.6 min.", "Gaussian-process model of a hybrid's correction to the bands, 3 runs: 1 s each on 4 vCPUs (Intel Xeon), summing to 3 s.", "HSE06+SOC single point with band energies, 3 runs (12 atoms, 25 k-points, light settings): from 1.9 min to 3.0 min (both of those: bands at 9 k-points) on 16 vCPUs (AMD EPYC), summing to 7.6 min.", "BoltzTraP2, band interpolation and Boltzmann transport, 3 runs (12 atoms, 8 bands): from 17 s (231 irreducible k-points) to 65 s (443 irreducible k-points) on 4 vCPUs (AMD EPYC), summing to 2.4 min.", "Together these used 3.8 vCPU-hours."]}}